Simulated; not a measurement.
{"formula": "SrPd6Sn4", "space_group": "P-6m2", "property": "relaxed structure and formation energy", "method": {"name": "r²SCAN", "program": "dft", "known_error": "On alloys and other crystals with few anions or none in our tests, it missed measured formation enthalpies by 0.05 eV per atom and volumes by 1.5% on average. Its competing phases and elements may have used any of our builds. Put on one zero, their energies agreed within 0.13 meV per atom in nine of ten, but about one magnetic run in fifty ended in another state."}, "notes": ["A learned potential took the relaxation's first steps, and DFT finished it. No distortion of lower symmetry was looked for, except any that an order of spins or orbitals brings, so the crystal may be unstable against one.", "The values with spin–orbit coupling rest on a further run, with no atom moved. All the others leave it out.", "The hull is built from a list of measured and predicted phases of these elements, in the same method. Most of those were relaxed by a learned potential and then loosely by DFT, which in a few left the potential's cell as it was.", "In our tests the cohesive energies of 22 transition metals missed by 0.4 eV per atom on average, and a compound carries its elements' errors in proportion.", "The states at the Fermi level are averaged over about 0.1 eV.", "A label such as Pd1 counts that element's sites, in the structure's order.", "The formation energy is relative to fcc Sr (ferromagnetic in r²SCAN, unlike the real metal; the moments lower that metal by about 8 meV per Sr atom), fcc Pd (ferromagnetic in r²SCAN, unlike the real metal; the moments lower that metal by about 10 meV per Pd atom) and grey Sn.", "Our list of phases has no other structure of this formula, so none was compared.", "r²SCAN puts grey tin, the reference for Sn, about 0.1 eV per atom too far below white tin, the metal (against the real difference in Mehl et al., arXiv:2010.07168). So a metal's formation energy can be about 0.1 eV too high for each Sn atom, as our fit to measured intermetallics also finds, with a wide scatter. That changes its energy above the hull only where elemental Sn is a competing phase."], "structure": {"cell": {"a": 7.644, "c": 4.268}, "sites": [["Sr", "1a", 0, 0, 0], ["Pd", "3j", 0.5375, 0.4625, 0], ["Pd", "3k", 0.2053, 0.7947, 0.5], ["Sn", "1c", "1/3", "2/3", 0], ["Sn", "3k", 0.8054, 0.1946, 0.5]], "relaxed_in": "r²SCAN", "before_relaxation": {"source": "a calculated one from the Alexandria database", "space_group": "P-6m2", "cell": {"a": 7.731, "c": 4.269}, "sites": [["Sr", "1a", 0, 0, 0], ["Pd", "3j", 0.5371, 0.4629, 0], ["Pd", "3k", 0.2044, 0.7956, 0.5], ["Sn", "1c", "1/3", "2/3", 0], ["Sn", "3k", 0.8061, 0.1939, 0.5]]}}, "values": {"formation_energy_eV_per_atom": -0.619, "energy_above_hull_meV_per_atom": 8, "cohesive_energy_eV_per_atom": 4.2, "band_gap_eV": 0.0, "states_at_fermi_level_per_eV_per_atom": 0.36, "unenhanced_sommerfeld_coefficient_mJ_per_K2_per_mol_of_atoms": 0.84, "density_g_per_cm3": 9.23, "volume_Å3_per_atom": 19.63, "magnetic_order": "none", "formation_energy_with_spin_orbit_eV_per_atom": -0.614, "band_gap_with_spin_orbit_eV": 0.0, "states_at_fermi_level_with_spin_orbit_per_eV_per_atom": 0.36, "dimensions_of_bonding": 3, "is_polar": false, "nearest_neighbours_Å": {"Pd–Sn": 2.65, "Sr–Sn": 3.35}, "neighbours": {"Sr": "6 Sn at 3.35 Å and 12 Pd (6 at 3.46 and 6 at 3.85 Å)", "Pd1": "5 Sn (1 at 2.70 and 4 at 2.78 Å), 6 Pd (2 at 2.96 and 4 at 3.19 Å) and 2 Sr at 3.85 Å", "Pd2": "4 Sn (2 at 2.65 and 2 at 2.72 Å), 6 Pd (2 at 2.94 and 4 at 3.19 Å) and 2 Sr at 3.46 Å", "Sn1": "9 Pd (3 at 2.70 and 6 at 2.72 Å)", "Sn2": "6 Pd (2 at 2.65 and 4 at 2.78 Å), 2 Sn at 3.18 Å and 2 Sr at 3.35 Å"}, "lowest_mixture_of_other_formulas": [{"formula": "Pd2Sn", "space_group": "Pnma", "share_of_atoms": 0.545, "formation_energy_eV_per_atom": -0.528, "structure_is_from": "the Materials Project"}, {"formula": "SrPd2Sn2", "space_group": "P2_1/m", "share_of_atoms": 0.455, "formation_energy_eV_per_atom": -0.747, "structure_is_from": "OQMD"}], "energy_above_that_mixture_meV_per_atom": 8}, "notes_on_the_results": {"notes": ["The relaxed crystal is itself among the listed phases, one from Alexandria.", "No lower state came from starting with parallel spins."]}, "run_times": {"relaxation_and_ground_state": ["The learned potential PET-MAD, first guess at the structure, which DFT may not use (11 atoms): 16 s on 4 vCPUs (AMD EPYC).", "r²SCAN single point, 5 runs (11 atoms): from 12 s (200 k-points, light settings) to 28 s (200 k-points, spin-polarised, light settings) on 4 vCPUs, summing to 2.0 min.", "r²SCAN relaxation (11 atoms, 225 k-points, 5 steps): 14 s on 16 vCPUs (AMD EPYC).", "r²SCAN single point with band energies (11 atoms, 225 k-points, bands at 116 k-points): 17 s on 16 vCPUs (AMD EPYC).", "r²SCAN single point with density of states (11 atoms, 112 k-points, 896-point k-mesh for the density of states): 38 s on 4 vCPUs (AMD EPYC).", "r²SCAN+SOC single point with density of states (11 atoms, 112 k-points, 896-point k-mesh for the density of states): 32 s on 16 vCPUs (AMD EPYC).", "Together these used 28 vCPU-minutes."]}}